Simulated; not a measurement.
{"formula": "C6H10CoN2O8", "space_group": "C2/c", "property": "refractive index and optical absorption", "method": {"name": "r²SCAN+U+rVV10 by independent particles, moved to HSE06's gap, without excitons, local fields, phonons or spin–orbit coupling", "program": "dft", "known_error": "We have no test on magnets, and in our tests on 54 other crystals with direct gaps over 1.2 eV, it missed the refractive index measured below the gap by 3% on average."}, "notes": ["In a magnet one shift for all transitions is crude, and those within an ion's own shell, which colour many such crystals, are missing. Local fields would lower the index and the absorption most for light polarised perpendicular to its chains.", "The onsets share the error of HSE06's gap. In our tests on 44 magnetic insulators of 3d metals, HSE06 missed the measured gap, mostly an edge of absorption, by 0.7 eV on average, and was usually too wide.", "The remaining notes are on the crystal's structure and ground state.", "In our tests on oxides, the gap in r²SCAN with a U missed measured ones by 0.5 eV on average, and was about as often too wide as too narrow.", "r²SCAN+U+rVV10 can choose the wrong magnetic order, or give one to a crystal that really has none."], "caution": "The crystal's structure or ground state is in some doubt; see the notes after the results.", "values": {"refractive_index_at_long_wavelengths": 1.7, "electronic_permittivity": 2.89, "refractive_index_at_589_nm": 1.74, "refractive_index_at_589_nm_by_polarisation": {"at 32° from c": 1.51, "along b": 1.84, "at 53° from a": 1.85}, "birefringence_at_long_wavelengths": 0.3, "birefringence_at_589_nm": 0.339, "abbe_number": 21, "onset_of_direct_absorption_at_1_per_μm_eV": 3.7, "onset_above_band_gap_eV": 0.1, "onset_of_direct_absorption_at_10_per_μm_eV": 4.01, "direct_absorption_at_589_nm_per_μm": 0, "efficiency_of_an_ideal_solar_cell_0.5_μm_thick_by_direct_absorption_percent": 0.6}, "structure": {"cell": {"a": 12.455, "b": 7.252, "c": 11.706, "beta": 110.86}, "sites": [["N", "8f", 0.0905, 0.2047, 0.8584], ["H", "8f", 0.0905, 0.0801, 0.3435], ["H", "8f", 0.1087, 0.2359, 0.1229], ["H", "8f", 0.1799, 0.2993, 0.5812], ["H", "8f", 0.1842, 0.0933, 0.6274], ["H", "8f", 0.2337, 0.2152, 0.2192], ["Co", "4c", 0.25, 0.25, 0], ["C", "8f", 0.042, 0.3641, 0.8084], ["C", "8f", 0.0488, 0.047, 0.8027], ["C", "8f", 0.0795, 0.4722, 0.3931], ["O", "8f", 0.014, 0.3395, 0.3791], ["O", "8f", 0.1764, 0.4896, 0.4798], ["O", "8f", 0.1829, 0.1775, 0.1346], ["O", "8f", 0.1808, 0.2216, 0.6499]], "relaxed_in": "r²SCAN+U+rVV10 (U = 2.3 eV on Co)", "starting_structure": "a measured one from the Crystallography Open Database"}, "ground_state": {"method": "r²SCAN+U+rVV10", "program": "dft", "energy_above_hull_meV_per_atom": 141, "magnetic_order": "antiferromagnetic", "kind_of_order_is_decided_in_this_method": false}, "notes_on_the_results": {"notes": ["Every transition is moved up by 1.09 eV, which makes the least direct gap 3.65 eV, as in HSE06. The band gap in HSE06 is 3.59 eV, and without phonons nothing is absorbed between the two.", "The transition across r²SCAN+U+rVV10's least direct gap, at Γ, is weak: its Kane energy 2|p|²/m is 0.02 eV, as a mean over polarisations. The first transition at that point whose mean Kane energy is 1 eV or more lies 1.48 eV higher.", "Some polarisation reaches 1 per μm at 3.67 eV, and at 3.90 eV all of them do, a spread of 0.23 eV. The first polarisation lies at 5° from a and the last at 27° from c, 47° apart.", "Up to 11 eV, the mean ε₂, smoothed by 0.1 eV, has peaks of 1.2 at 4.1 eV, 3.8 at 5.3 eV, 2.0 at 7.3 eV and 2.0 at 8.5 eV.", "The remaining notes are on the crystal's structure and ground state.", "The magnetic order is undecided, since the lowest states are too close to rank with confidence.", "The gap depends on the order: in r²SCAN+U+rVV10 and on the same k-points, another state, with a net moment of 3.0 μB per formula unit, has a gap that is 0.11 eV narrower."]}, "run_times": {"this_property": ["HSE06 single point with band energies (54 atoms, 18 k-points, bands at 5 k-points, spin-polarised): 2.7 min on 16 vCPUs (AMD EPYC).", "r²SCAN+U+rVV10 single point with independent-particle optics (54 atoms, 75 k-points, 243 bands, k·p interpolation between the k-points, spin-polarised): 4.5 min on 16 vCPUs (Intel Xeon).", "r²SCAN+U+rVV10 single point with independent-particle optics (54 atoms, 75 k-points, 1 k-point for the optics, 84 empty bands, spin-polarised): 97 s on 16 vCPUs (AMD EPYC).", "Together these used 2.3 vCPU-hours."]}}